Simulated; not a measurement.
{"molecule": "Ni(CO)3", "what": "How tricarbonylnickel ionises, takes up an electron and breaks into ions, in the gas", "formula": "C3NiO3", "ligands": {"CO": "carbonyl"}, "about": "Each species is calculated as one molecule in vacuum, in its lowest form found. Molecules are chosen to fill series, and some have never been made.", "series": ["The ions of M(CO)3, in the gas", "The ions of Ni(CO)2L (L neutral), in the gas", "The ions of Ni(CO)ₙ, in the gas", "The ions of Ni(CO)₃₋ₙ(PF3)ₙ, in the gas", "Ions by the loss of CO from M(CO)3, in the gas", "Ions by the loss of CO from Ni(CO)2L (L neutral), in the gas", "Ions by the loss of L from Ni(CO)2L (L neutral), in the gas", "Ions by the loss of CO from Ni(CO)ₙ, in the gas"], "method": {"program": "PySCF 2.15.1, with density fitting. Our own code converges most of its orbitals, by direct minimisation, moves the atoms, and does some of its sums in a faster order.", "structures": "Relaxed in ωB97X-D3(BJ) and def2-TZVP (def2-SVP on C and H past 12 atoms), with core potentials beyond Kr, and with diffuse s and p functions for an anion. Differences of its forces gave the harmonic vibrations. Hirshfeld's charges and spins rest on spherical, spin-restricted Hartree–Fock atoms in their ground configurations, with fractional fillings.", "search": "A neutral's shapes, conformers and spins were searched with the learned potential OrbMol-v2, and then with DFT. Each ion was relaxed in its likely spins, first in def2-SVP, from the neutral's structure, from forms that the potential proposed and, with up to 8 atoms, from stretched and bent ones. It's the lowest form that any start reached, even if its bonds changed. Other isomers weren't searched for, and may lie lower.", "energies": "Differences of single points on those structures, with all electrons and scalar relativity (X2C), in x2c-TZVPPall with diffuse s, p and d functions (on H, x2c-TZVPall with a diffuse s). Each electronic state is the lowest found in ωB97X-D3(BJ), and the other methods start from it. Open shells are unrestricted, and so is a singlet where that was found to lower it. The main method is ωB97M-V, whose VV10 term is added after convergence, and B2GP-PLYP is a double hybrid. Each species has the spin that is lowest in ωB97M-V, unless all three other functionals put another lower. PBE0, and r²SCAN more so, tend to spread a hole or an extra electron too widely, which makes such ions too stable. An anion counts only if it holds its electron, in ωB97M-V and at its own structure, since the energy of one that doesn't depends on the basis.", "CCSD(T)": "On BHandHLYP's determinant of the same state, in x2c-QZVPPall with diffuse s to f functions (on H, x2c-TZVPPall with diffuse s and p). The empty orbitals are cut to the natural ones with fillings over about 10⁻⁴, and MP2 adds the rest. The valence is correlated, with the outer core of groups 1 to 12 and the filled d shell of groups 13 and 14. It isn't extrapolated to a complete basis.", "shared_terms": "Every method's value includes the same spin–orbit shift, from two-component X2C with Boettger's screening, in a split-valence basis, with 30% exact and 70% non-collinear Slater exchange, whose spin part is scaled where a transition metal's spin would otherwise change. In tests that scaling itself lowered a state by up to 0.14 eV (2% of an ionisation energy), and which states had it isn't recorded. The shift can also miss much of a degenerate level's lowering, which matters most in small radicals of heavy metals. Adiabatic values and thresholds are for 0 K, with the same unscaled zero-point energies. Vertical ones have none. An affinity is positive where the anion lies below the neutral.", "neutrals_whose_search_was_refined_in_PBE0-D3(BJ)_in_dft": ["Ni(CO)3", "Ni(CO)2", "CO"]}, "checks_against_measurements": ["On 24 measured vertical ionisation energies of transition metals' compounds (d⁰ and d¹⁰ halides and oxides, metallocenes and two carbonyls), ωB97M-V is off by a mean of 0.22 eV (2.3%), which passes the limit of 5% that was set beforehand, as do its trends. It had no case like this one, so this counts as unchecked.", "On 23 measured adiabatic ionisation energies of transition metals' compounds (small oxides, carbonyls, Cp compounds and three monofluorides), ωB97M-V is off by a mean of 0.22 eV (2.9%), which passes the limit of 5% that was set beforehand, as do its trends. Its mean signed error is -1.8%, and its largest is 0.68 eV. Its differences between related molecules are 16% off, and 37 of the 38 that are clearly not zero have the right sign. The other methods' mean errors are PBE0-D3(BJ) 2.4% on 23, r²SCAN-D4 2.7% on 23, B2GP-PLYP-D3(BJ) 7.1% on 23, CCSD(T) 1.7% on 14.", "On 36 measured adiabatic electron affinities of transition metals' compounds (mostly oxides and carbonyls, with only two halides), ωB97M-V is off by a mean of 0.20 eV (9.8%), which passes the limit of 12% that was set beforehand, as do its trends. Its mean signed error is -5.6%, and its largest is 0.82 eV. Its differences between related molecules are 32% off, and 71 of the 72 that are clearly not zero have the right sign. The other methods' mean errors are PBE0-D3(BJ) 9.5% on 36, r²SCAN-D4 10.7% on 36, B2GP-PLYP-D3(BJ) 18.5% on 36, CCSD(T) 4.9% on 30.", "On 14 measured vertical detachment energies (two thirds of them of metal halides' closed-shell anions), ωB97M-V is off by a mean of 0.13 eV (2.7%), but that is too few to judge. It gave no value for 1 more. Its mean signed error is -2.0%, and its largest is 0.22 eV. Its differences between related molecules are 17% off, and 5 of the 5 that are clearly not zero have the right sign. The other methods' mean errors are PBE0-D3(BJ) 11.1% on 14, r²SCAN-D4 15.0% on 14, B2GP-PLYP-D3(BJ) 5.4% on 14, CCSD(T) 1.2% on 14.", "On 16 measured thresholds of dissociative ionisation (of halomethanes, three hydrides and three carbonyls), ωB97M-V is off by a mean of 0.25 eV (2.1%), which passes the limit of 3% that was set beforehand, as do its trends. It had no case like this one, so this counts as unchecked.", "Vertical affinities and the other thresholds have no check of their own."], "check_of_the_search": "120 of these molecules, of up to 25 atoms, were drawn at random and calculated again from other starts, with twice the search. Of 63 main-group ones, 59 kept their ionisation energies and adiabatic affinity within 0.05 eV (about 0.5% of an ionisation energy), and in 1 a value changed by over 0.2 eV or only one search found the ion. Of 57 with a transition metal, 54 kept their ionisation energies and adiabatic affinity within 0.05 eV (about 0.5% of an ionisation energy), and in none a value changed by over 0.2 eV or only one search found the ion.", "check_in_a_second_code": "Psi4 1.11 repeated ωB97M-V's single points for 56 small molecules drawn at random, from its own first guess and with no search for the electronic state. Of 99 adiabatic ionisation energies and affinities, 88 agree within 0.02 eV (about 0.2% of an ionisation energy, or 1% of an affinity), and 9 differ by over 0.1 eV. In 8 of those Psi4's total energies are the higher, as they would be if it stopped in a higher state. The median difference is 0.3 meV. ", "doubts": ["Some of these results are doubtful; see the notes after them."], "ionisation": {"vertical_ionisation_energy": {"eV": {"ωB97M-V": 8.22, "PBE0-D3(BJ)": 8.37, "r²SCAN-D4": 8.94, "B2GP-PLYP-D3(BJ)": 9.98, "CCSD(T)": 8.73}, "agreement": "They agree on its sign, and span 1.76 eV (21% of ωB97M-V's).", "of_which_eV": {"spin–orbit": -0.01}}, "adiabatic_ionisation_energy": {"eV": {"ωB97M-V": 7.57, "PBE0-D3(BJ)": 7.85, "r²SCAN-D4": 8.65, "B2GP-PLYP-D3(BJ)": 9.56, "CCSD(T)": 8.19}, "agreement": "They agree on its sign, and span 1.99 eV (26% of ωB97M-V's).", "of_which_eV": {"zero-point": -0.02, "spin–orbit": 0.0}}, "the_ion's_relaxation_from_the_neutral's_structure_in_ωB97M-V_eV": -0.64, "the_orbital_that_is_emptied_in_ωB97M-V": {"percent_on": {"Ni 3d": 91, "Ni 4s": 8}, "rms_radius_Å": 0.8, "without_that_electron_it_is_a": "doublet"}}, "attachment": {"vertical_electron_affinity": {"eV": {"ωB97M-V": 0.73, "PBE0-D3(BJ)": 1.01, "r²SCAN-D4": 1.21, "B2GP-PLYP-D3(BJ)": 0.51, "CCSD(T)": 0.83}, "agreement": "They agree on its sign, and span 0.70 eV (96% of ωB97M-V's).", "of_which_eV": {"spin–orbit": 0.0}}, "adiabatic_electron_affinity": {"eV": {"ωB97M-V": 0.89, "PBE0-D3(BJ)": 1.21, "r²SCAN-D4": 1.48, "B2GP-PLYP-D3(BJ)": 0.88, "CCSD(T)": 1.07}, "agreement": "They agree on its sign, and span 0.60 eV (67% of ωB97M-V's).", "of_which_eV": {"zero-point": 0.01, "spin–orbit": 0.0}}, "anion's_vertical_detachment_energy": {"eV": {"ωB97M-V": 1.02, "PBE0-D3(BJ)": 1.29, "r²SCAN-D4": 1.48, "B2GP-PLYP-D3(BJ)": 0.95, "CCSD(T)": 1.1}, "agreement": "They agree on its sign, and span 0.53 eV (52% of ωB97M-V's).", "of_which_eV": {"spin–orbit": 0.0}}, "the_ion's_relaxation_from_the_neutral's_structure_in_ωB97M-V_eV": -0.15, "the_extra_electron's_orbital_in_the_relaxed_anion_in_ωB97M-V": {"percent_on": {"C 2p": 65, "O 2p": 24, "beyond the free atoms' filled and partly filled shells": 11}, "rms_radius_Å": 2.3, "without_that_electron_it_is_a": "singlet"}}, "breaking": {"a_threshold_is": "The least energy that an electron has to bring, for two parts at rest in their lowest forms. An ion can appear later than that, since no barrier or rate of breaking is calculated, and attachment happens only at the molecule's resonances, which aren't calculated either. A negative threshold means that the step gives out energy. To break a bond into neutrals or an ion pair, an electron usually has to excite the molecule first, which can take several eV more than the energy given. Only the breaks that are listed were calculated, and another, such as one within a ligand or the loss of H2 or HX, may need less.", "breaks": [{"parts": [{"species": "Ni(CO)2", "name": "dicarbonylnickel", "spins": {"Ni(CO)2": "singlet", "Ni(CO)2⁺": "doublet", "Ni(CO)2⁻": "doublet"}, "in_ωB97M-V_eV": {"adiabatic ionisation energy": 7.22, "adiabatic electron affinity": 0.46}}, {"species": "CO", "name": "carbon monoxide", "spins": {"CO": "singlet", "CO⁺": "doublet"}, "in_ωB97M-V_eV": {"adiabatic ionisation energy": 14.21}, "notes": ["No form of CO⁻ was found that holds its electron and lies less than 1 eV above CO, in ωB97X-D3(BJ) and without zero-point energy."]}], "thresholds": [{"bond dissociation energy at 0 K": "Ni(CO)3 → Ni(CO)2 + CO", "eV": {"ωB97M-V": 1.28, "PBE0-D3(BJ)": 1.45, "r²SCAN-D4": 1.71, "B2GP-PLYP-D3(BJ)": 1.72, "CCSD(T)": 1.44}, "agreement": "They agree on its sign, and span 0.44 eV (34% of ωB97M-V's).", "of_which_eV": {"zero-point": -0.08, "spin–orbit": 0.0}}, {"dissociative ionisation": "e⁻ + Ni(CO)3 → Ni(CO)2⁺ + CO + 2 e⁻", "eV": {"ωB97M-V": 8.5, "PBE0-D3(BJ)": 8.96, "r²SCAN-D4": 10.02, "B2GP-PLYP-D3(BJ)": 10.71, "CCSD(T)": 9.31}, "agreement": "They agree on its sign, and span 2.21 eV (26% of ωB97M-V's).", "of_which_eV": {"zero-point": -0.08, "spin–orbit": -0.01}, "dissociation_energy_of_Ni(CO)3⁺_into_these_in_ωB97M-V_eV": 0.93}, {"dissociative ionisation": "e⁻ + Ni(CO)3 → Ni(CO)2 + CO⁺ + 2 e⁻", "eV": {"ωB97M-V": 15.49, "PBE0-D3(BJ)": 15.43, "r²SCAN-D4": 15.54, "B2GP-PLYP-D3(BJ)": 15.75, "CCSD(T)": 15.44}, "agreement": "They agree on its sign, and span 0.32 eV (2% of ωB97M-V's).", "of_which_eV": {"zero-point": -0.08, "spin–orbit": 0.0}, "dissociation_energy_of_Ni(CO)3⁺_into_these_in_ωB97M-V_eV": 7.93}, {"dissociative attachment": "e⁻ + Ni(CO)3 → Ni(CO)2⁻ + CO", "eV": {"ωB97M-V": 0.82, "PBE0-D3(BJ)": 0.78, "r²SCAN-D4": 0.93, "B2GP-PLYP-D3(BJ)": 3.02, "CCSD(T)": 1.06}, "agreement": "They agree on its sign, and span 2.24 eV (273% of ωB97M-V's).", "of_which_eV": {"zero-point": -0.1, "spin–orbit": 0.0}, "dissociation_energy_of_Ni(CO)3⁻_into_these_in_ωB97M-V_eV": 1.71}, {"ion pair": "e⁻ + Ni(CO)3 → Ni(CO)2⁻ + CO⁺ + e⁻", "eV": {"ωB97M-V": 15.03, "PBE0-D3(BJ)": 14.76, "r²SCAN-D4": 14.76, "B2GP-PLYP-D3(BJ)": 17.05, "CCSD(T)": 15.06}, "agreement": "They agree on its sign, and span 2.29 eV (15% of ωB97M-V's).", "of_which_eV": {"zero-point": -0.1, "spin–orbit": 0.0}}]}], "notes": ["In ωB97M-V the lowest dissociative ionisation here is e⁻ + Ni(CO)3 → Ni(CO)2⁺ + CO + 2 e⁻, at 8.50 eV. It's the lowest in the other methods too."]}, "structures": [{"species": "Ni(CO)3", "spin": "singlet", "in_ωB97X-D3(BJ)": {"parts": [{"part": "Ni", "count": 1, "Hirshfeld_charge_e": -0.02}, {"part": "CO", "count": 3, "distances_Å": {"Ni–C": 1.81}, "Hirshfeld_charge_e": 0.01}], "angles_degrees": {"C–Ni–C": [120]}, "zero_point_energy_eV": 0.64, "harmonic_wavenumbers_cm⁻¹": "58 66 69 280 281 320 408 413 458 458 500 500 2142 2142 2222", "atoms_Å": "Ni 0.000 0.000 0.000; C 0.830 -1.055 -1.213; O 1.350 -1.718 -1.974; C 0.043 1.800 -0.185; O 0.071 2.928 -0.301; C -0.873 -0.747 1.398; O -1.420 -1.218 2.274"}}, {"species": "Ni(CO)3⁺", "spin": "doublet", "⟨S²⟩_in_ωB97M-V": 0.76, "starts_relaxed": {"by the learned potential": 16, "by DFT": 6}, "in_ωB97X-D3(BJ)": {"parts": [{"part": "Ni", "count": 1, "Hirshfeld_charge_e": 0.28, "Hirshfeld_spin": 0.91}, {"part": "CO", "count": 2, "distances_Å": {"Ni–C": 1.964}, "Hirshfeld_charge_e": 0.25, "Hirshfeld_spin": 0.03}, {"part": "CO", "count": 1, "distances_Å": {"Ni–C": 1.964}, "Hirshfeld_charge_e": 0.22, "Hirshfeld_spin": 0.03}], "angles_degrees": {"C–Ni–C": [102, 155]}, "zero_point_energy_eV": 0.619, "harmonic_wavenumbers_cm⁻¹": "52 67 70 254 268 270 280 303 328 350 383 400 2308 2314 2337", "atoms_Å": "Ni 0.000 0.000 0.000; C 0.704 -1.588 -0.917; O 1.103 -2.498 -1.425; C -0.332 1.921 0.241; O -0.522 3.010 0.392; C -0.846 -0.776 1.594; O -1.324 -1.217 2.502"}}, {"species": "Ni(CO)3⁻", "spin": "doublet", "⟨S²⟩_in_ωB97M-V": 0.78, "starts_relaxed": {"by the learned potential": 16, "by DFT": 6}, "in_ωB97X-D3(BJ)": {"parts": [{"part": "Ni", "count": 1, "Hirshfeld_charge_e": -0.23, "Hirshfeld_spin": 0.13}, {"part": "CO", "count": 3, "distances_Å": {"Ni–C": 1.768}, "Hirshfeld_charge_e": -0.26, "Hirshfeld_spin": 0.29}], "angles_degrees": {"C–Ni–C": [120]}, "zero_point_energy_eV": 0.632, "harmonic_wavenumbers_cm⁻¹": "64 66 69 341 350 351 444 476 510 510 533 534 1951 1952 2044", "atoms_Å": "Ni 0.000 0.000 0.000; C 1.010 -1.432 0.231; O 1.672 -2.373 0.383; C -1.711 -0.044 0.443; O -2.833 -0.072 0.734; C 0.700 1.479 -0.668; O 1.157 2.452 -1.105"}}], "notes_on_the_results": {"doubts": ["ωB97M-V is 0.81 eV from CCSD(T) for e⁻ + Ni(CO)3 → Ni(CO)2⁺ + CO + 2 e⁻ (and over 0.35 eV for the vertical ionisation energy and the adiabatic ionisation energy), so the main value is unsure.", "CCSD(T) is unsure, since its triples move it by 1.41 eV for e⁻ + Ni(CO)3 → Ni(CO)2⁺ + CO + 2 e⁻ (and over 0.6 eV for the vertical ionisation energy and the adiabatic ionisation energy).", "The double hybrid lies 2.09 eV outside the other functionals' range for e⁻ + Ni(CO)3 → Ni(CO)2⁻ + CO (and over 0.6 eV for the adiabatic ionisation energy, the vertical ionisation energy and 2 more thresholds). Either side may be wrong, as where one determinant describes a species badly.", "In the reference determinant of B2GP-PLYP-D3(BJ), Ni(CO)3⁻ is a mixture of spins (⟨S²⟩ is 0.99, against 0.75 for a pure doublet), which makes B2GP-PLYP-D3(BJ) less sure.", "In the reference determinant of CCSD(T), Ni(CO)2⁻ is a mixture of spins (⟨S²⟩ is 1.10, against 0.75 for a pure doublet), which makes CCSD(T) and B2GP-PLYP-D3(BJ) less sure.", "In the reference determinant of B2GP-PLYP-D3(BJ), Ni(CO)3⁻ at the neutral's structure is a mixture of spins (⟨S²⟩ is 1.05, against 0.75 for a pure doublet), which makes B2GP-PLYP-D3(BJ) less sure."]}, "run_times": ["ωB97X-D3(BJ) relaxations of a neutral species, with its vibrations, and its single points in four functionals and with spin–orbit coupling, and its ions at that structure, its Hartree–Fock orbitals and its dipole in small fields, in PySCF (7 atoms): 522 s on 8 vCPUs (AMD EPYC).", "CCSD(T) in a quadruple-zeta basis, in PySCF, 6 runs (7 atoms): 307 to 3,315 s each on 32 vCPUs (AMD EPYC).", "search over the ions' shapes, conformers and spins, with the learned potential OrbMol-v2, 2 runs (5 to 7 atoms): 16 to 24 s each on 4 vCPUs (AMD EPYC).", "ωB97X-D3(BJ) relaxations of a cation, with its vibrations, and its single points in four functionals and with spin–orbit coupling, in PySCF (7 atoms): 1,022 s on 8 vCPUs (AMD EPYC).", "ωB97X-D3(BJ) relaxations of an anion, with its vibrations, and its single points in four functionals and with spin–orbit coupling, in PySCF (7 atoms): 696 s on 8 vCPUs (Intel Xeon).", "ωB97X-D3(BJ) relaxations of a neutral species, with its vibrations, and its single points in four functionals and with spin–orbit coupling, and its ions at that structure, its Hartree–Fock orbitals and its dipole in small fields, in PySCF, 2 runs (2 to 5 atoms): 21 to 325 s each on 4 vCPUs (AMD EPYC).", "CCSD(T) in a quadruple-zeta basis, in PySCF, 6 runs (5 atoms): 167 to 1,021 s each on 16 vCPUs (AMD EPYC).", "ωB97X-D3(BJ) relaxations of a cation, with its vibrations, and its single points in four functionals and with spin–orbit coupling, in PySCF, 2 runs (2 to 5 atoms): 26 to 322 s each on 4 vCPUs (AMD EPYC).", "ωB97X-D3(BJ) relaxations of an anion, with its vibrations, and its single points in four functionals and with spin–orbit coupling, in PySCF (5 atoms): 874 s on 4 vCPUs (AMD EPYC).", "CCSD(T) in a quadruple-zeta basis, in PySCF, 2 runs (2 atoms): 7 to 11 s each on 4 vCPUs (AMD EPYC).", "ωB97X-D3(BJ) relaxations of an anion, in PySCF (2 atoms): 14 s on 4 vCPUs (AMD EPYC)."]}